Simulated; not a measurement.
{"material": "amorphous SiO₂/largely crystalline HfO₂ with an oxide layer of 75% Ta and 25% Ba", "family": "dipole layers between amorphous silica and largely crystalline hafnia", "design": {"dopant": "Ta", "codopant": "Ba", "share": 25}, "added_cations_1e14_per_cm2": {"Ba": 1.81, "Ta": 5.44}, "method": "Learned potentials made this structure. NEP89 quenched the two films, and PET-MAD relaxed them, and then, with every mass set to 25 u, melted the middle of the stack at 5000 K, held it at 3200 K for 4.5 ps, cooled it to 1400 K in 9 ps and then to 100 K, and relaxed it. r²SCAN at 500 eV (PAW, Γ point, dipole correction) then relaxed it for up to 12 steps, towards 0.12 eV/Å. Atoms tagged 0 stayed where the potentials put them, and those tagged 2 moved as one body. The undoped stacks' and crystalline oxides' values were calculated beforehand in the DFT code, with the same PAW files. A threshold shift is the vacuum step of a blank, which is the same stack with a layer of HfO₂, less this stack's.", "check_against_measurements": "This method missed its check: for six elements, differences between mean shifts were 0.32 V off, where 0.25 was allowed and predicting no change gives 0.44. That supports a large change's direction, and not its size. The other quantities are unchecked. No measured shift was compared for Ba.", "limits": "There is no silicon channel, gate metal or fixed charge, and the layer was put at the interface by hand. The potentials have no explicit long-range electrostatics. PET-MAD's energies favour large dipoles more than r²SCAN's do, so it probably exaggerates differences between layers. The slab's free faces can set its gap. The melt's height is fixed by an assumed volume for each oxide, which the added thickness mostly repeats.", "note": "This is one small glass. Its step scatters from glass to glass by 0.6 to 1.2 V, depending on the layer, so only the mean of many is a prediction. A state's shares are as the DFT code divides it among the atoms, and another division would give other shares.", "zero_of_the_shifts": "The blank only adds HfO₂ to HfO₂, which should shift nothing, yet its vacuum step lies 0.26 ± 0.05 V from that of the stack with no layer, for an unknown cause. So the zero of these shifts is unsure by about that much, and those from the blank were mostly more negative than the measured ones.", "threshold_shift_of_all_cells_V": {"mean": -0.51, "standard_error": 0.082, "cells": 127, "mean_from_the_stack_with_no_layer": -0.246}, "r2SCAN": {"vacuum_step_hafnia_less_silica_eV": -0.786, "slab_gap_eV": 4.003, "highest_filled_state_shares": {"Si": 0.0, "O": 0.95, "Hf": 0.03, "Ta": 0.02, "Ba": 0.0}, "lowest_empty_state_shares": {"Si": 0.02, "O": 0.36, "Hf": 0.02, "Ta": 0.6, "Ba": 0.01}, "threshold_shift_V": -0.908, "largest_force_left_eV_per_angstrom": 0.2, "dopants": {"Ba": {"effective_coordination_number": 4.89, "oxygen_bond_angstrom": 2.687, "share_of_its_oxygens_on_Si": 0.3, "share_of_its_oxygens_on_Hf": 0.3}, "Ta": {"effective_coordination_number": 4.73, "oxygen_bond_angstrom": 1.925, "share_of_its_oxygens_on_Si": 0.27, "share_of_its_oxygens_on_Hf": 0.5}}, "Si_O_Si_bridges": 44, "oxygens_on_one_Si": 8, "O_O_bonds": 0}, "structure_from_the_learned_potentials": {"cell_angstrom": [10.5, 10.5, 30.0], "elements": "Si O O O O O Si O O O O O Si Si O Si O O O Si O O O Si O Si Si Si O O Si Si O Si Si Si O O O Si Si O Si O O Si O O O O O Si O Si O O O O Si O Si O Si O O O O O O O O O O O O O O O Hf Hf O O O O O Hf Hf Hf Hf O O O O O O O Hf O Hf Hf O Hf O Hf Hf O O O O O Hf O O O O O O Hf O O O Hf O O Hf Hf O Hf O O Hf O Hf Hf O Hf O O O O O O Hf Hf O O O Ta O O Ta Ba O O O Ta Ta Ba O O O O O O O Ta Ta O O", "tags": "1101111100111111100001001000011101100010000010000010101010100010111001111112221212212121112122112122222122211121121221121211111222122122111222111111111111111111111111111", "positions_angstrom": [[10.198, 2.117, 11.764], [2.622, 3.498, 12.395], [5.498, 1.942, 7.882], [5.0, 8.183, 12.018], [0.411, 0.71, 15.556], [3.505, 7.95, 9.978], [2.485, 6.774, 9.516], [0.422, 3.537, 14.909], [8.62, 5.064, 6.782], [3.021, 6.167, 8.088], [3.633, 0.999, 12.29], [7.738, 3.962, 11.296], [4.87, 8.651, 10.485], [7.419, 2.698, 12.256], [1.169, 5.54, 13.174], [6.19, 8.407, 14.972], [6.194, 5.928, 11.744], [2.45, 4.68, 5.879], [6.457, 4.384, 8.111], [3.416, 8.642, 6.343], [3.221, 0.674, 7.522], [7.987, 5.842, 9.487], [1.993, 8.897, 7.139], [6.089, 3.212, 7.059], [10.258, 3.638, 12.302], [8.752, 9.887, 7.404], [2.376, 6.126, 6.573], [6.188, 8.374, 7.894], [5.011, 3.895, 6.056], [3.945, 1.968, 10.005], [2.469, 5.12, 12.225], [4.754, 1.182, 11.167], [9.232, 0.253, 6.104], [7.672, 5.581, 11.07], [0.014, 4.471, 13.662], [0.744, 7.982, 7.665], [3.233, 3.182, 7.874], [9.786, 8.64, 7.576], [1.063, 7.504, 9.197], [7.53, 5.58, 7.898], [8.826, 3.444, 6.683], [0.48, 1.343, 7.722], [0.002, 1.269, 6.162], [3.533, 9.895, 5.312], [2.3, 5.642, 10.687], [3.462, 3.5, 6.275], [7.404, 2.807, 6.212], [4.726, 8.61, 7.276], [8.807, 0.345, 8.723], [3.287, 2.171, 5.368], [5.955, 1.821, 19.959], [3.953, 1.818, 8.423], [0.964, 1.364, 12.433], [2.821, 0.724, 5.915], [3.766, 5.886, 12.807], [9.991, 2.781, 5.755], [6.084, 1.913, 11.722], [9.069, 2.975, 8.225], [5.15, 6.719, 12.699], [6.768, 6.92, 7.476], [9.789, 1.638, 8.782], [0.836, 6.633, 6.735], [2.45, 1.928, 12.861], [7.237, 9.408, 7.23], [4.995, 10.249, 10.5], [10.425, 1.968, 10.197], [8.688, 1.601, 12.121], [3.229, 7.18, 5.662], [1.272, 0.677, 5.401], [8.676, 6.518, 11.961], [5.504, 7.116, 14.237], [6.098, 8.281, 9.505], [1.261, 4.015, 19.879], [9.032, 5.362, 20.96], [8.708, 1.906, 21.161], [9.985, 5.373, 24.638], [1.928, 5.378, 24.678], [7.496, 3.63, 22.87], [2.207, 2.105, 19.481], [0.78, 0.123, 24.258], [5.297, 10.037, 18.435], [10.022, 3.622, 22.681], [1.929, 8.872, 24.678], [6.286, 5.305, 20.632], [4.729, 5.384, 24.619], [9.6, 0.128, 20.58], [3.36, 8.877, 23.143], [9.939, 3.451, 20.555], [2.5, 5.489, 18.958], [3.539, 8.891, 21.03], [4.731, 1.884, 24.621], [0.533, 9.223, 20.117], [10.022, 7.124, 22.682], [4.77, 7.129, 22.661], [8.21, 0.252, 19.149], [8.309, 5.488, 16.834], [8.613, 5.38, 23.166], [3.349, 10.302, 16.425], [8.612, 1.88, 23.165], [0.78, 7.125, 24.26], [7.498, 7.132, 22.87], [6.02, 0.132, 24.253], [4.729, 8.882, 24.617], [2.311, 8.752, 19.274], [0.781, 3.624, 24.26], [2.242, 0.124, 22.86], [4.769, 3.628, 22.665], [6.676, 7.126, 18.935], [10.341, 7.236, 15.222], [3.699, 5.313, 20.87], [6.022, 3.631, 24.252], [3.748, 7.302, 19.045], [6.078, 9.022, 20.532], [7.169, 5.382, 24.682], [3.623, 1.999, 21.043], [2.244, 3.628, 22.863], [9.985, 8.881, 24.637], [7.233, 9.035, 18.316], [7.205, 0.278, 16.949], [1.931, 1.874, 24.677], [3.668, 3.54, 18.867], [6.022, 7.132, 24.25], [8.62, 3.432, 19.032], [1.461, 6.904, 20.034], [5.175, 7.195, 20.468], [7.705, 5.368, 19.074], [1.328, 2.159, 17.694], [3.361, 1.877, 23.146], [7.172, 1.884, 24.688], [7.494, 0.134, 22.871], [5.029, 3.686, 20.481], [7.169, 8.883, 24.683], [3.36, 5.379, 23.145], [4.781, 0.084, 20.429], [2.241, 7.127, 22.858], [8.612, 8.883, 23.164], [8.77, 8.789, 21.075], [9.386, 6.652, 18.894], [2.964, 0.203, 19.284], [4.768, 0.13, 22.664], [9.989, 1.874, 24.634], [10.02, 0.121, 22.678], [10.121, 7.308, 20.62], [7.209, 1.937, 18.286], [8.132, 2.73, 16.463], [0.988, 5.7, 17.56], [6.011, 8.455, 16.573], [5.131, 0.046, 16.586], [0.528, 1.597, 20.38], [5.946, 4.48, 15.672], [10.306, 7.149, 17.171], [8.516, 0.501, 14.834], [2.58, 1.554, 14.394], [5.336, 1.918, 17.035], [1.196, 8.368, 17.504], [4.614, 3.943, 16.999], [1.451, 2.221, 15.857], [1.821, 9.228, 14.786], [8.852, 8.489, 17.281], [3.801, 5.533, 17.312], [7.741, 8.28, 14.382], [3.157, 3.227, 16.098], [6.182, 3.979, 18.41], [10.164, 8.764, 13.045], [9.137, 5.197, 14.167], [9.229, 7.384, 13.634], [7.787, 4.253, 15.528], [5.65, 9.922, 14.669], [7.432, 3.068, 13.815]]}, "structure_after_r2SCAN": {"cell_angstrom": [10.5, 10.5, 30.0], "elements": "Si O O O O O Si O O O O O Si Si O Si O O O Si O O O Si O Si Si Si O O Si Si O Si Si Si O O O Si Si O Si O O Si O O O O O Si O Si O O O O Si O Si O Si O O O O O O O O O O O O O O O Hf Hf O O O O O Hf Hf Hf Hf O O O O O O O Hf O Hf Hf O Hf O Hf Hf O O O O O Hf O O O O O O Hf O O O Hf O O Hf Hf O Hf O O Hf O Hf Hf O Hf O O O O O O Hf Hf O O O Ta O O Ta Ba O O O Ta Ta Ba O O O O O O O Ta Ta O O", "tags": "1101111100111111100001001000011101100010000010000010101010100010111001111112221212212121112122112122222122211121121221121211111222122122111222111111111111111111111111111", "positions_angstrom": [[10.209, 2.038, 11.778], [2.666, 3.402, 12.094], [5.498, 1.942, 7.882], [5.019, 8.094, 11.997], [0.646, 0.346, 15.359], [3.502, 7.962, 9.959], [2.478, 6.781, 9.522], [0.533, 3.158, 14.935], [8.62, 5.064, 6.782], [3.021, 6.167, 8.088], [3.569, 0.81, 12.127], [7.745, 3.835, 11.251], [4.893, 8.603, 10.477], [7.447, 2.599, 12.261], [1.289, 5.312, 13.278], [6.262, 8.296, 14.958], [6.185, 5.821, 11.654], [2.45, 4.68, 5.879], [6.457, 4.384, 8.111], [3.416, 8.642, 6.343], [3.221, 0.674, 7.522], [8.016, 5.794, 9.488], [1.993, 8.897, 7.139], [6.089, 3.212, 7.059], [10.263, 3.527, 12.383], [8.752, 9.887, 7.404], [2.376, 6.126, 6.573], [6.188, 8.374, 7.894], [5.011, 3.895, 6.056], [4.019, 1.942, 9.992], [2.504, 5.02, 12.187], [4.787, 1.101, 11.142], [9.232, 0.253, 6.104], [7.686, 5.46, 11.058], [0.145, 4.227, 13.803], [0.744, 7.982, 7.665], [3.233, 3.182, 7.874], [9.786, 8.64, 7.576], [1.059, 7.511, 9.194], [7.53, 5.58, 7.898], [8.826, 3.444, 6.683], [0.48, 1.343, 7.722], [0.002, 1.269, 6.162], [3.533, 9.895, 5.312], [2.27, 5.68, 10.706], [3.462, 3.5, 6.275], [7.404, 2.807, 6.212], [4.726, 8.61, 7.276], [8.807, 0.345, 8.723], [3.287, 2.171, 5.368], [5.891, 1.676, 19.952], [3.953, 1.818, 8.423], [0.991, 1.265, 12.377], [2.821, 0.724, 5.915], [3.81, 5.784, 12.779], [9.991, 2.781, 5.755], [6.083, 1.827, 11.774], [9.069, 2.975, 8.225], [5.194, 6.617, 12.652], [6.768, 6.92, 7.476], [9.789, 1.638, 8.782], [0.836, 6.633, 6.735], [2.489, 1.874, 12.691], [7.237, 9.408, 7.23], [5.095, 10.193, 10.448], [10.407, 1.979, 10.197], [8.703, 1.487, 12.123], [3.229, 7.18, 5.662], [1.272, 0.677, 5.401], [8.651, 6.326, 12.049], [5.624, 6.997, 14.176], [6.109, 8.207, 9.495], [1.208, 3.871, 19.866], [8.986, 5.229, 20.991], [8.656, 1.774, 21.185], [9.947, 5.238, 24.668], [1.89, 5.243, 24.708], [7.458, 3.495, 22.9], [2.149, 1.99, 19.476], [0.742, -0.012, 24.288], [5.142, 9.876, 18.344], [9.984, 3.487, 22.711], [1.891, 8.737, 24.708], [6.234, 5.191, 20.674], [4.691, 5.249, 24.649], [9.524, -0.003, 20.6], [3.322, 8.742, 23.173], [9.898, 3.314, 20.588], [2.466, 5.371, 18.987], [3.523, 8.76, 21.069], [4.693, 1.749, 24.651], [0.458, 9.084, 20.142], [9.984, 6.989, 22.712], [4.733, 6.994, 22.691], [8.141, 0.143, 19.147], [8.24, 5.35, 16.903], [8.575, 5.245, 23.196], [3.282, 10.765, 16.255], [8.574, 1.745, 23.195], [0.742, 6.99, 24.29], [7.46, 6.997, 22.9], [5.983, -0.003, 24.283], [4.692, 8.746, 24.647], [2.26, 8.627, 19.37], [0.743, 3.489, 24.29], [2.204, -0.011, 22.89], [4.732, 3.492, 22.695], [6.632, 6.998, 18.965], [10.324, 7.158, 15.341], [3.652, 5.183, 20.903], [5.984, 3.496, 24.282], [3.703, 7.179, 19.095], [6.027, 8.935, 20.447], [7.132, 5.247, 24.712], [3.575, 1.871, 21.062], [2.206, 3.492, 22.893], [9.947, 8.745, 24.667], [7.137, 8.908, 18.337], [7.135, 0.167, 16.925], [1.894, 1.738, 24.707], [3.635, 3.437, 18.9], [5.984, 6.997, 24.28], [8.586, 3.311, 19.064], [1.42, 6.778, 20.1], [5.129, 7.071, 20.496], [7.677, 5.259, 19.11], [1.349, 1.882, 17.666], [3.323, 1.742, 23.176], [7.134, 1.748, 24.718], [7.456, -0.002, 22.901], [4.98, 3.571, 20.517], [7.132, 8.748, 24.713], [3.322, 5.244, 23.175], [4.712, -0.014, 20.443], [2.203, 6.992, 22.888], [8.574, 8.748, 23.194], [8.708, 8.658, 21.1], [9.366, 6.514, 18.935], [2.916, 0.071, 19.331], [4.731, -0.005, 22.694], [9.952, 1.739, 24.664], [9.982, -0.015, 22.708], [10.07, 7.177, 20.666], [7.193, 1.851, 18.322], [8.135, 2.6, 16.49], [0.972, 5.65, 17.617], [6.078, 8.273, 16.554], [5.124, 0.02, 16.568], [0.459, 1.46, 20.35], [5.963, 4.352, 15.68], [10.325, 7.127, 17.264], [8.688, 0.428, 14.925], [2.813, 1.774, 14.213], [5.377, 1.852, 17.072], [1.268, 8.323, 17.52], [4.627, 3.888, 17.046], [1.746, 1.792, 15.844], [1.981, 8.825, 14.841], [8.86, 8.427, 17.408], [3.788, 5.467, 17.343], [7.828, 8.255, 14.365], [3.197, 3.139, 16.191], [6.151, 3.864, 18.482], [10.378, 8.4, 13.042], [9.305, 5.048, 14.311], [9.282, 7.186, 13.692], [7.81, 4.13, 15.563], [5.574, 9.763, 14.691], [7.484, 3.003, 13.81]]}, "run_times": ["melt and quench of 2 cells with the learned potential PET-MAD, 64 runs (169 atoms): 2,035 to 5,130 s each on 4 vCPUs (AMD EPYC, Intel Xeon).", "r²SCAN relaxation, 128 runs (169 atoms): 124 to 1,449 s each on 16 vCPUs (AMD EPYC, Intel Xeon).", "HSE06 single point, 4 runs (169 atoms): 440 to 736 s each on 16 vCPUs (AMD EPYC, Intel Xeon)."]}